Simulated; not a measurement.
{"formula": "KInSnCl6", "space_group": "P312", "property": "orbital make-up of the electronic states", "method": {"name": "r²SCAN+rVV10, with Löwdin's projections of the states", "program": "our DFT code", "known_error": "In our tests on 61 crystals, our DFT code and VASP agreed within 0.05 eV on a centre and 1 point on a share nine times in ten, but another choice of orbitals often changes a share by 10 to 60% of itself, and typically moves a centre by 0.1 eV, or by 0.3 for an early metal's d and 0.7 for a metal's p."}, "notes": ["Our DFT code projects the states on free atoms' orbitals, made orthogonal by Löwdin's method, and our own script averages over energy, so counts and shares are approximate.", "A shell's centre is the mean energy of the middle 80% of its filled states, over all its element's atoms, and its marks are the means around their 10% and 90% points. Its count includes its share of the bonds, so a formally empty shell has one too.", "Energies are from the valence-band top, and states are counted down to −17 eV. A shell may have gaps between its marks, so its centre is a mean and needn't be a level. Weight in a distant band can pull a mark far out, and the centre too.", "The shares of the highest filled and the lowest empty state are means over any states that are degenerate with them. Those within 0.3 eV can differ, since a flatter band nearby can outweigh that state.", "The rest of the states lies in shells that aren't named, such as most elements' outer s, or in no orbital, as between the atoms. Most metals' empty p shells aren't projected on, so their neighbours' counts and shares take in part of that weight.", "These states are calculated without spin–orbit coupling, which would split In 5p and Sn 5p.", "The remaining notes are on the crystal's structure and ground state.", "The gap of a halide in r²SCAN+rVV10 is typically 25 to 35% too narrow, by our tests."], "values": {"filled_shells": {"K 3p": {"electrons_per_atom": 6.0, "centre_eV": -12.32, "lower_mark_eV": -12.4, "upper_mark_eV": -12.3}, "In 5s": {"electrons_per_atom": 0.8, "centre_eV": -7.09, "lower_mark_eV": -15.3, "upper_mark_eV": -5.5}, "In 5p": {"electrons_per_atom": 1.4, "centre_eV": null, "lower_mark_eV": null, "upper_mark_eV": -3.4}, "Sn 5s": {"electrons_per_atom": 2.0, "centre_eV": -4.26, "lower_mark_eV": -6.7, "upper_mark_eV": -0.1}, "Sn 5p": {"electrons_per_atom": 1.3, "centre_eV": null, "lower_mark_eV": null, "upper_mark_eV": -2.5}, "Cl 3p": {"electrons_per_atom": 5.5, "centre_eV": -2.47, "lower_mark_eV": -4.3, "upper_mark_eV": -1.5}}, "shares_within_0.3_eV_of_the_valence_band_top_percent": {"Cl 3p": 64, "Sn 5s": 33, "the rest": 2}, "shares_within_0.3_eV_of_the_conduction_band_bottom_percent": {"In 5s": 50, "Cl 3p": 34, "Sn 5p": 1, "the rest": 16}, "shares_of_the_highest_filled_state_percent": {"Cl 3p": 65, "Sn 5s": 34, "the rest": 1}, "shares_of_the_lowest_empty_state_percent": {"In 5s": 45, "Cl 3p": 30, "Sn 5s": 1, "the rest": 24}}, "structure": {"cell": {"a": 7.033, "c": 6.395}, "sites": [["K", "1a", 0, 0, 0], ["In", "1d", "1/3", "2/3", 0.5], ["Sn", "1f", "2/3", "1/3", 0.5], ["Cl", "6l", 0.0331, 0.3814, 0.2698]], "relaxed_in": "r²SCAN+rVV10", "starting_structure": "a calculated one from the Alexandria database"}, "ground_state": {"method": "r²SCAN+rVV10", "program": "our DFT code", "energy_above_hull_meV_per_atom": 38, "magnetic_order": "none"}, "notes_on_the_results": {"notes": ["Part of In 5p lies far down, among the s bands, which pull its lower mark down to −14.9 eV, and can pull its centre too, which comes out at −8.25 eV, so neither is given as a value.", "Part of Sn 5p lies far down, among the s bands, which pull its lower mark down to −14.9 eV, and can pull its centre too, which comes out at −4.67 eV, so neither is given as a value.", "The highest energy at which K 3p holds most of the states is −12.29 eV, and the next band begins 5.85 eV above that."]}, "run_times": {"this_property": ["Our DFT code, r²SCAN+rVV10 single point with density of states (9 atoms, 4×4×4 k-mesh, 9×9×9 k-mesh for the density of states): 27 s on 16 vCPUs (Intel Xeon)."]}}